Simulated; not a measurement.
{"fragment": "CH2CHCC", "formula": "C4H3", "face": "β-Mo₂N(001)", "about": "Part of a network of reactions for the thermal atomic layer deposition of Mo2N on itself. The slab was cut from the crystal at rev-vdW-DF2's lattice (a = 4.244, c = 7.987 Å), and is 10.3 Å thick, with its lowest 67% of atoms held and Mo and N outermost. In rev-vdW-DF2 it had the lowest surface energy of 12 endings with the film's own formula, of 8 low-index faces that aren't polar, each in its smallest cell. In rev-vdW-DF2's tests of this slab with Cl, CO and an adatom, a finer k-mesh than the energies' moved an energy of adsorption by up to 0.03 eV (1.3%), a wider cell (where the site was the same) by 0.01 eV (0.4%), and more held layers by 0.01 eV (0.6%), where the percentages are of those energies' mean size. In rev-vdW-DF2 3.5% of the bulk crystal's phonon modes are imaginary, down to 125i cm⁻¹, so it may distort, though this slab didn't. By that functional's static energies this ending would take up more N wherever the film is stable, so a lone fragment here binds to a face that would probably be partly covered. Vibrations are taken on a rigid slab, so by the reduced mass the stretch of a bond to one of its N, other than H's, can be a quarter or more too low. The film is taken to be this form of the crystal, though it may grow in another, or be amorphous.", "method": "Plane-wave PAW DFT. rev-vdW-DF2 made the structures and vibrations, from starts that learned potentials proposed, and r²SCAN+rVV10, optB88-vdW and RPBE are single points on those structures. optB88-vdW is close kin to rev-vdW-DF2, so their agreement shows little, and RPBE has no dispersion, so it binds large fragments too weakly. A star marks what is adsorbed. Each fragment is alone in its cell on a clean face, where a film that grows is crowded and rough. Energies are electronic, with no zero-point energy unless they say so. The slab is Mo72N36, with its lowest 72 atoms held, in a cell of 1.08 nm² by 25 Å, with a dipole correction. Its k-mesh is 2×2 shifted for structures and 3×3 shifted for energies, which are extrapolated from a Gaussian smearing of 0.2 eV. Each energy had a search for lower electronic states. rev-vdW-DF2's also tested for a magnet, and the other methods have spin only where it found one. Free molecules and solids were relaxed in rev-vdW-DF2 too, in cells and meshes of their own, and each method has one cutoff for them and the slab. Atoms count as bonded within 1.22 times the sum of their covalent radii plus 0.1 Å, and hollows of different stacking aren't told apart. Wavenumbers are with the slab held still, so by the reduced mass the stretch of a bond to one of its atoms is too low, by up to about half where that atom is much the lighter.", "search": "The learned potential PET-MAD relaxed 112 starts, which were made by docking it at random sites. It then tried 64 changes to the lowest. Another learned potential relaxed 144 more starts. DFT relaxed 4 of the proposed structures.", "known_errors": ["Against 9 binding energies of H, O and small molecules on Ru, Rh and Ir, derived from measurements, the mean absolute error was 0.33 eV (29% of the mean size) in rev-vdW-DF2, 0.49 (43%) in r²SCAN+rVV10, 0.33 (29%) in optB88-vdW and 0.29 (25%) in RPBE. In rev-vdW-DF2, all of them were too strong. RPBE's error is mostly that of NH₃ and two alkanes, which it binds too weakly or not at all. In rev-vdW-DF2, 7 differences between them of over 0.2 eV (0.61 on average) were 25% off, and 100% had the right sign. So rev-vdW-DF2 missed our pass mark (0.2 eV and 25%, with differences under 50% off and 85% right in sign). Trends between faces are barely tested. No measured case had a halogen, a precursor or a large ligand, or was on Mo or a compound.", "A random 75 early fragments were searched again, about three times as hard and from another seed. In rev-vdW-DF2 that found a state over 0.1 eV lower (3% of a mean formation energy) in 6 of them, by at most 0.8 eV. The larger ones among them had had about 50 to 65 starts on PET-MAD, where later ones have 112."], "formation_energy_eV": {"reaction": "4 CH4(g) → CH2CHCC* + 6.5 H2(g)", "rev-vdW-DF2": 3.69, "r²SCAN+rVV10": 4.11, "optB88-vdW": 3.74, "RPBE": 5.19, "range": "1.50 eV, 36% of their mean size (0.42 eV without RPBE)", "signs": "agree"}, "in_rev-vdW-DF2": {"bonded": "C to 4 Mo; C to 2 Mo; C to 1 Mo (×2)", "bonds_to_the_slab_Å": {"C1–Mo(s)": [2.2, 2.26, 2.29, 2.31], "C2–Mo(s)": [2.17, 2.25], "C3–Mo(s)": [2.29], "C5–Mo(s)": [2.31]}, "own_bonds_Å": {"C1–C2": 1.4, "C2–C3": 1.44, "C3–H4": 1.1, "C3–C5": 1.5, "C5–H6": 1.11, "C5–H7": 1.1}, "bader_charge_e": -1.52, "bader_charges_e": {"C1": -0.77, "C2": -0.37, "C3": -0.16, "H4": 0.04, "C5": -0.22, "H6": -0.02, "H7": -0.0}, "work_function_eV": {"clean": 4.15, "with_it": 4.28}, "d_band_centre_of_the_bonded_atoms_when_clean_eV": -0.29, "largest_move_of_a_slab_atom_Å": 0.38, "wavenumbers_cm-1": "155 237 306 355 384 406 447 539 559 630 737 860 951 1063 1078 1250 1341 1376 2879 2975 2998", "poses_and_their_eV_above_it_on_the_structures_mesh": [["C to 4 Mo; C to 2 Mo (×2); C to 1 Mo", 0.0], ["C to 4 Mo; C to 2 Mo; C to 1 Mo (×2)", 0.0], ["C to 4 Mo; C to 2 Mo; C to 1 Mo (×2)", 0.06], ["C to 4 Mo; C to 2 Mo (×2); C to 1 Mo", 0.08]], "structure_Å": "C1 0.00 0.00 0.82; C2 -1.27 -0.02 1.42; C3 -2.12 1.05 1.87; H4 -1.63 1.81 2.50; C5 -3.62 1.05 1.88; H6 -4.05 0.08 2.17; H7 -4.01 1.83 2.56; Mo(s) -1.50 -1.38 -0.26; Mo(s) 1.44 1.38 -0.24; Mo(s) -1.37 1.49 -0.24; Mo(s) 1.35 -1.38 -0.23; Mo(s) -4.39 1.47 -0.26"}, "doubts": ["Some of these results are doubtful; see the notes after them."], "notes_on_the_results": {"doubts": ["It had the program's warning on its electronic state: density in vacuum."]}, "run_times": ["a search for a fragment's poses with the learned potential PET-MAD (115 atoms): 748 s on 16 vCPUs (AMD EPYC).", "relaxations with a learned potential, and not DFT (115 atoms): 25 s on one shared H100.", "rev-vdW-DF2 relaxation of a slab, 5 runs (108 to 115 atoms): 56 to 225 s each on 16 vCPUs (AMD EPYC, Intel Xeon).", "rev-vdW-DF2 single point on a slab, with a search for lower electronic states, 4 runs (108 to 115 atoms): 35 to 855 s each on 16 vCPUs (AMD EPYC, Intel Xeon).", "r²SCAN+rVV10 single point on a slab, with a search for lower electronic states, 2 runs (108 to 115 atoms): 332 to 528 s each on 16 vCPUs (Intel Xeon).", "optB88-vdW single point on a slab, with a search for lower electronic states, 2 runs (108 to 115 atoms): 219 to 247 s each on 16 vCPUs (Intel Xeon).", "RPBE single point on a slab, with a search for lower electronic states, 2 runs (108 to 115 atoms): 80 to 180 s each on 16 vCPUs (AMD EPYC, Intel Xeon).", "rev-vdW-DF2 force constants of an adsorbate by finite differences in the DFT code, 2 runs (115 atoms): 414 to 713 s each on 16 vCPUs (AMD EPYC)."]}